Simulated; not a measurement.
{"series": "Selective deposition: a molecule's loss from a layer of BuSH [butanethiol] on amorphous TiO₂ with 4.1 OH per nm², by each co-reactant", "what_changes": "the co-reactant", "about": "These values are gathered from the members' own records, and the series may have further members that aren't given here. A pair of members is compared in the methods that have both. The methods disagree on it if two put it in opposite orders, each by more than any stated margin, and it's otherwise too close to tell if one is within that margin. Signs are counted likewise. A percentage is null where the mean size is within the margin. Agreement between methods doesn't show that they're right.", "quantities": [{"quantity": "the energy of the fastest reaction's top, from the reactants, in eV", "methods_and_checks": ["Each member is the first loss from one small, full layer, of a molecule from its better-held half (or of the nearest pairs, for a disulfide). A molecule's going back as it came is left out of the losses by heat. Which sorts were searched depends on what lies near those molecules, such as a proton of the face's, so a difference between members may be their packings' doing. A lower path, or another reaction altogether, may exist. Plane-wave PAW DFT on slabs in the DFT code. Learned potentials proposed the structures, r²SCAN+rVV10 converged them, and any other method is a single point on those. Energies have no zero-point terms. The fastest of the searched reactions is taken for each member, by transition-state theory at 250 °C and 10 Pa, so its sort can change along the series. No rate can exceed the gas's collisions with a site. A star marks what is bound to the surface, and an amorphous face is one small patch, whose sites may not be typical. A product can fall back until its by-product leaves, or until a further step uses it up, which is assumed to take a second. An H atom that splits off an arriving molecule on a metal is assumed not to return. This method's transition states missed our check against measurements: r²SCAN+rVV10 put 18 of 19, mostly of small molecules on silicon and metals, lower against the gas than experiments do, and was off by 0.38 eV on average (76% of their mean size, or 3.7 decades in a rate at 250 °C), and rev-vdW-DF2 by 0.30 eV (59%). A second check judged r²SCAN+rVV10's mean errors by pass marks that we fixed beforehand. Its measurements are mostly of small molecules, and its desorptions mostly of weakly bound ones, near 200 K. The 55 free-energy barriers to desorption from metals were 22% off, mostly too high, which passes, but is no better than guessing one value for all (rev-vdW-DF2 was 30% off, mostly too low, and misses). Without Au and Ag r²SCAN+rVV10's error is 32%, which would miss. The 31 on bare oxides and graphite were 18% off, which passes (rev-vdW-DF2 was 29% off, and misses). The 20 prefactors of desorption were 1.5 decades off, mostly too high, which only just passes, but is no better than guessing one value for all. The 16 free-energy barriers to a first reaction on metals were 26% off, mostly too low, which misses (rev-vdW-DF2 was 26% off, mostly too low, and misses). The 14 free-energy barriers to a layer's decomposition on metals were 51% off, mostly too high, which misses, and is no better than guessing one value for all (rev-vdW-DF2 was 50% off, and misses). The worst was four times too high, in a perfect layer that left its fragments no free site, and 3 more layers gave no value. The 10 chances that a precursor reacts at a collision were 4.2 decades off, too high in 8, which misses, and is no better than guessing one value for all (rev-vdW-DF2 was 4.0 decades off, too high in 8, and misses). About half of those references are our estimates from the dose that saturates a face, whereas the calculation is for its best site. The 12 chances that H₂ or CH₄ reacts at a collision with a metal were 1.6 decades off, too high in 12, which passes (rev-vdW-DF2 was 1.0 decades off, too high in 10, and passes). The 43 full layers' densities were 27% off, which misses. On metals the outcome was right for 42 of 43 molecules that react on heating, and 18 of 27 that leave whole, which misses. Another 5 of its slowest cases hadn't ended. No rate was checked for a precursor of Mo, Ru or Hf, on a native oxide, or for any precursor on a layer. These are calculated steps on ideal slabs, and no forecast of whether or where a film grows, even where the methods agree. A rule that we built on such steps called 22 of 50 published cases of selective deposition rightly (44%), where always saying “no selectivity” gets 25."], "members": [{"member": "H₂ [hydrogen]", "note": "C₄H₉S* + H₂ → BuSH + H*. In r²SCAN+rVV10 its products lie 0.92 eV above that top, which can matter more to its rate. The layer is crowded, in that its weakest molecule gains 0.3 eV less than a lone one in r²SCAN+rVV10. Any one molecule's loss can relieve that, so a fast loss may only thin the layer.", "r²SCAN+rVV10": 0.85, "rev-vdW-DF2": 0.89, "optB88-vdW": 0.91, "HSE06-D3(BJ)": 0.81, "ωB97M-V": 0.87}, {"member": "H₂O [water]", "note": "C₄H₉S* + H₂O → BuSH + OH*. In r²SCAN+rVV10 its products lie 0.37 eV above that top, which can matter more to its rate. The layer is crowded, in that its weakest molecule gains 0.3 eV less than a lone one in r²SCAN+rVV10. Any one molecule's loss can relieve that, so a fast loss may only thin the layer. ", "r²SCAN+rVV10": -0.23, "rev-vdW-DF2": -0.1, "optB88-vdW": -0.14, "HSE06-D3(BJ)": -0.08, "ωB97M-V": -0.08}], "agreement": {"margin": 0.03, "all methods": {"on_each_member's_sign": {"agree": 2, "disagree": 0}, "on_each_pair's_order": {"agree": 1, "disagree": 0}}, "rev-vdW-DF2 against r²SCAN+rVV10": {"on_each_member's_sign": {"agree": 2, "disagree": 0}, "on_each_pair's_order": {"agree": 1, "disagree": 0}, "mean_difference": 0.085, "mean_absolute_difference_as_percent_of_the_mean_size": 15.7, "mean_absolute_difference_in_changes_between_members_as_percent_of_their_mean_size": 8.3}, "optB88-vdW against r²SCAN+rVV10": {"on_each_member's_sign": {"agree": 2, "disagree": 0}, "on_each_pair's_order": {"agree": 1, "disagree": 0}, "mean_difference": 0.075, "mean_absolute_difference_as_percent_of_the_mean_size": 13.9, "mean_absolute_difference_in_changes_between_members_as_percent_of_their_mean_size": 2.8}, "HSE06-D3(BJ) against r²SCAN+rVV10": {"on_each_member's_sign": {"agree": 2, "disagree": 0}, "on_each_pair's_order": {"agree": 1, "disagree": 0}, "mean_difference": 0.055, "mean_absolute_difference_as_percent_of_the_mean_size": 17.6, "mean_absolute_difference_in_changes_between_members_as_percent_of_their_mean_size": 17.6}, "ωB97M-V against r²SCAN+rVV10": {"on_each_member's_sign": {"agree": 2, "disagree": 0}, "on_each_pair's_order": {"agree": 1, "disagree": 0}, "mean_difference": 0.085, "mean_absolute_difference_as_percent_of_the_mean_size": 15.7, "mean_absolute_difference_in_changes_between_members_as_percent_of_their_mean_size": 12.0}}}, {"quantity": "the fastest reaction's barrier from the bound molecule, in eV", "methods_and_checks": ["Each member is the first loss from one small, full layer, of a molecule from its better-held half (or of the nearest pairs, for a disulfide). A molecule's going back as it came is left out of the losses by heat. Which sorts were searched depends on what lies near those molecules, such as a proton of the face's, so a difference between members may be their packings' doing. A lower path, or another reaction altogether, may exist. Plane-wave PAW DFT on slabs in the DFT code. Learned potentials proposed the structures, r²SCAN+rVV10 converged them, and any other method is a single point on those. Energies have no zero-point terms. The fastest of the searched reactions is taken for each member, by transition-state theory at 250 °C and 10 Pa, so its sort can change along the series. No rate can exceed the gas's collisions with a site. A star marks what is bound to the surface, and an amorphous face is one small patch, whose sites may not be typical. A product can fall back until its by-product leaves, or until a further step uses it up, which is assumed to take a second. An H atom that splits off an arriving molecule on a metal is assumed not to return. This method's transition states missed our check against measurements: r²SCAN+rVV10 put 18 of 19, mostly of small molecules on silicon and metals, lower against the gas than experiments do, and was off by 0.38 eV on average (76% of their mean size, or 3.7 decades in a rate at 250 °C), and rev-vdW-DF2 by 0.30 eV (59%). A second check judged r²SCAN+rVV10's mean errors by pass marks that we fixed beforehand. Its measurements are mostly of small molecules, and its desorptions mostly of weakly bound ones, near 200 K. The 55 free-energy barriers to desorption from metals were 22% off, mostly too high, which passes, but is no better than guessing one value for all (rev-vdW-DF2 was 30% off, mostly too low, and misses). Without Au and Ag r²SCAN+rVV10's error is 32%, which would miss. The 31 on bare oxides and graphite were 18% off, which passes (rev-vdW-DF2 was 29% off, and misses). The 20 prefactors of desorption were 1.5 decades off, mostly too high, which only just passes, but is no better than guessing one value for all. The 16 free-energy barriers to a first reaction on metals were 26% off, mostly too low, which misses (rev-vdW-DF2 was 26% off, mostly too low, and misses). The 14 free-energy barriers to a layer's decomposition on metals were 51% off, mostly too high, which misses, and is no better than guessing one value for all (rev-vdW-DF2 was 50% off, and misses). The worst was four times too high, in a perfect layer that left its fragments no free site, and 3 more layers gave no value. The 10 chances that a precursor reacts at a collision were 4.2 decades off, too high in 8, which misses, and is no better than guessing one value for all (rev-vdW-DF2 was 4.0 decades off, too high in 8, and misses). About half of those references are our estimates from the dose that saturates a face, whereas the calculation is for its best site. The 12 chances that H₂ or CH₄ reacts at a collision with a metal were 1.6 decades off, too high in 12, which passes (rev-vdW-DF2 was 1.0 decades off, too high in 10, and passes). The 43 full layers' densities were 27% off, which misses. On metals the outcome was right for 42 of 43 molecules that react on heating, and 18 of 27 that leave whole, which misses. Another 5 of its slowest cases hadn't ended. No rate was checked for a precursor of Mo, Ru or Hf, on a native oxide, or for any precursor on a layer. These are calculated steps on ideal slabs, and no forecast of whether or where a film grows, even where the methods agree. A rule that we built on such steps called 22 of 50 published cases of selective deposition rightly (44%), where always saying “no selectivity” gets 25."], "members": [{"member": "H₂ [hydrogen]", "note": "C₄H₉S* + H₂ → BuSH + H*. In r²SCAN+rVV10 its products lie 0.92 eV above that top, which can matter more to its rate. The layer is crowded, in that its weakest molecule gains 0.3 eV less than a lone one in r²SCAN+rVV10. Any one molecule's loss can relieve that, so a fast loss may only thin the layer.", "r²SCAN+rVV10": 0.95, "rev-vdW-DF2": 1.01, "optB88-vdW": 1.06, "HSE06-D3(BJ)": 0.93, "ωB97M-V": 0.98}, {"member": "H₂O [water]", "note": "C₄H₉S* + H₂O → BuSH + OH*. In r²SCAN+rVV10 its products lie 0.37 eV above that top, which can matter more to its rate. The layer is crowded, in that its weakest molecule gains 0.3 eV less than a lone one in r²SCAN+rVV10. Any one molecule's loss can relieve that, so a fast loss may only thin the layer. ", "r²SCAN+rVV10": 0.65, "rev-vdW-DF2": 0.66, "optB88-vdW": 0.64, "HSE06-D3(BJ)": 0.65, "ωB97M-V": 0.75}], "agreement": {"margin": 0.03, "all methods": {"on_each_member's_sign": {"agree": 2, "disagree": 0}, "on_each_pair's_order": {"agree": 1, "disagree": 0}}, "rev-vdW-DF2 against r²SCAN+rVV10": {"on_each_member's_sign": {"agree": 2, "disagree": 0}, "on_each_pair's_order": {"agree": 1, "disagree": 0}, "mean_difference": 0.035, "mean_absolute_difference_as_percent_of_the_mean_size": 4.4, "mean_absolute_difference_in_changes_between_members_as_percent_of_their_mean_size": 16.7}, "optB88-vdW against r²SCAN+rVV10": {"on_each_member's_sign": {"agree": 2, "disagree": 0}, "on_each_pair's_order": {"agree": 1, "disagree": 0}, "mean_difference": 0.05, "mean_absolute_difference_as_percent_of_the_mean_size": 7.5, "mean_absolute_difference_in_changes_between_members_as_percent_of_their_mean_size": 40.0}, "HSE06-D3(BJ) against r²SCAN+rVV10": {"on_each_member's_sign": {"agree": 2, "disagree": 0}, "on_each_pair's_order": {"agree": 1, "disagree": 0}, "mean_difference": -0.01, "mean_absolute_difference_as_percent_of_the_mean_size": 1.2, "mean_absolute_difference_in_changes_between_members_as_percent_of_their_mean_size": 6.7}, "ωB97M-V against r²SCAN+rVV10": {"on_each_member's_sign": {"agree": 2, "disagree": 0}, "on_each_pair's_order": {"agree": 1, "disagree": 0}, "mean_difference": 0.065, "mean_absolute_difference_as_percent_of_the_mean_size": 8.1, "mean_absolute_difference_in_changes_between_members_as_percent_of_their_mean_size": 23.3}}}, {"quantity": "the fastest reaction's effective free-energy barrier G at 250 °C and 10 Pa, in eV, such that its rate for a site is (kT/h) exp(−G/kT)", "methods_and_checks": ["Each member is the first loss from one small, full layer, of a molecule from its better-held half (or of the nearest pairs, for a disulfide). A molecule's going back as it came is left out of the losses by heat. Which sorts were searched depends on what lies near those molecules, such as a proton of the face's, so a difference between members may be their packings' doing. A lower path, or another reaction altogether, may exist. Plane-wave PAW DFT on slabs in the DFT code. Learned potentials proposed the structures, r²SCAN+rVV10 converged them, and any other method is a single point on those. Energies have no zero-point terms. The fastest of the searched reactions is taken for each member, by transition-state theory at 250 °C and 10 Pa, so its sort can change along the series. No rate can exceed the gas's collisions with a site. A star marks what is bound to the surface, and an amorphous face is one small patch, whose sites may not be typical. A product can fall back until its by-product leaves, or until a further step uses it up, which is assumed to take a second. An H atom that splits off an arriving molecule on a metal is assumed not to return. This method's transition states missed our check against measurements: r²SCAN+rVV10 put 18 of 19, mostly of small molecules on silicon and metals, lower against the gas than experiments do, and was off by 0.38 eV on average (76% of their mean size, or 3.7 decades in a rate at 250 °C), and rev-vdW-DF2 by 0.30 eV (59%). A second check judged r²SCAN+rVV10's mean errors by pass marks that we fixed beforehand. Its measurements are mostly of small molecules, and its desorptions mostly of weakly bound ones, near 200 K. The 55 free-energy barriers to desorption from metals were 22% off, mostly too high, which passes, but is no better than guessing one value for all (rev-vdW-DF2 was 30% off, mostly too low, and misses). Without Au and Ag r²SCAN+rVV10's error is 32%, which would miss. The 31 on bare oxides and graphite were 18% off, which passes (rev-vdW-DF2 was 29% off, and misses). The 20 prefactors of desorption were 1.5 decades off, mostly too high, which only just passes, but is no better than guessing one value for all. The 16 free-energy barriers to a first reaction on metals were 26% off, mostly too low, which misses (rev-vdW-DF2 was 26% off, mostly too low, and misses). The 14 free-energy barriers to a layer's decomposition on metals were 51% off, mostly too high, which misses, and is no better than guessing one value for all (rev-vdW-DF2 was 50% off, and misses). The worst was four times too high, in a perfect layer that left its fragments no free site, and 3 more layers gave no value. The 10 chances that a precursor reacts at a collision were 4.2 decades off, too high in 8, which misses, and is no better than guessing one value for all (rev-vdW-DF2 was 4.0 decades off, too high in 8, and misses). About half of those references are our estimates from the dose that saturates a face, whereas the calculation is for its best site. The 12 chances that H₂ or CH₄ reacts at a collision with a metal were 1.6 decades off, too high in 12, which passes (rev-vdW-DF2 was 1.0 decades off, too high in 10, and passes). The 43 full layers' densities were 27% off, which misses. On metals the outcome was right for 42 of 43 molecules that react on heating, and 18 of 27 that leave whole, which misses. Another 5 of its slowest cases hadn't ended. No rate was checked for a precursor of Mo, Ru or Hf, on a native oxide, or for any precursor on a layer. These are calculated steps on ideal slabs, and no forecast of whether or where a film grows, even where the methods agree. A rule that we built on such steps called 22 of 50 published cases of selective deposition rightly (44%), where always saying “no selectivity” gets 25."], "members": [{"member": "H₂ [hydrogen]", "note": "C₄H₉S* + H₂ → BuSH + H*. In r²SCAN+rVV10 its products lie 0.92 eV above that top, which can matter more to its rate. In r²SCAN+rVV10 that rate is 10^-9.1 s⁻¹. The layer is crowded, in that its weakest molecule gains 0.3 eV less than a lone one in r²SCAN+rVV10. Any one molecule's loss can relieve that, so a fast loss may only thin the layer.", "r²SCAN+rVV10": 2.3, "rev-vdW-DF2": 2.24, "optB88-vdW": 2.5, "HSE06-D3(BJ)": 2.34, "ωB97M-V": 2.15}, {"member": "H₂O [water]", "note": "C₄H₉S* + H₂O → BuSH + OH*. In r²SCAN+rVV10 its products lie 0.37 eV above that top, which can matter more to its rate. In r²SCAN+rVV10 that rate is 10^3.8 s⁻¹. The layer is crowded, in that its weakest molecule gains 0.3 eV less than a lone one in r²SCAN+rVV10. Any one molecule's loss can relieve that, so a fast loss may only thin the layer. ", "r²SCAN+rVV10": 0.96, "rev-vdW-DF2": 1.08, "optB88-vdW": 1.05, "HSE06-D3(BJ)": 1.1, "ωB97M-V": 1.1}], "agreement": {"margin": 0.05, "all methods": {"on_each_member's_sign": {"agree": 2, "disagree": 0}, "on_each_pair's_order": {"agree": 1, "disagree": 0}}, "rev-vdW-DF2 against r²SCAN+rVV10": {"on_each_member's_sign": {"agree": 2, "disagree": 0}, "on_each_pair's_order": {"agree": 1, "disagree": 0}, "mean_difference": 0.03, "mean_absolute_difference_as_percent_of_the_mean_size": 5.5, "mean_absolute_difference_in_changes_between_members_as_percent_of_their_mean_size": 13.4}, "optB88-vdW against r²SCAN+rVV10": {"on_each_member's_sign": {"agree": 2, "disagree": 0}, "on_each_pair's_order": {"agree": 1, "disagree": 0}, "mean_difference": 0.145, "mean_absolute_difference_as_percent_of_the_mean_size": 8.9, "mean_absolute_difference_in_changes_between_members_as_percent_of_their_mean_size": 8.2}, "HSE06-D3(BJ) against r²SCAN+rVV10": {"on_each_member's_sign": {"agree": 2, "disagree": 0}, "on_each_pair's_order": {"agree": 1, "disagree": 0}, "mean_difference": 0.09, "mean_absolute_difference_as_percent_of_the_mean_size": 5.5, "mean_absolute_difference_in_changes_between_members_as_percent_of_their_mean_size": 7.5}, "ωB97M-V against r²SCAN+rVV10": {"on_each_member's_sign": {"agree": 2, "disagree": 0}, "on_each_pair's_order": {"agree": 1, "disagree": 0}, "mean_difference": -0.005, "mean_absolute_difference_as_percent_of_the_mean_size": 8.9, "mean_absolute_difference_in_changes_between_members_as_percent_of_their_mean_size": 21.6}}}]}